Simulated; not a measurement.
{"formula": "CaYPdAu", "space_group": "Amm2", "property": "orbital make-up of the electronic states", "method": {"name": "r²SCAN, with Löwdin's projections of the states", "program": "our DFT code", "known_error": "In our tests on 61 crystals, our DFT code and VASP agreed within 0.05 eV on a centre and 1 point on a share nine times in ten, but another choice of orbitals often changes a share by 10 to 60% of itself, and typically moves a centre by 0.1 eV, or by 0.3 for an early metal's d and 0.7 for a metal's p."}, "notes": ["Our DFT code projects the states on free atoms' orbitals, made orthogonal by Löwdin's method, and our own script averages over energy, so counts and shares are approximate.", "A shell's centre is the mean energy of the middle 80% of its filled states, over all its element's atoms, and its marks are the means around their 10% and 90% points. Its count includes its share of the bonds, so a formally empty shell has one too.", "Energies are from the Fermi level, and states are counted down to −12 eV, or −17 for Y 4d. A shell may have gaps between its marks, so its centre is a mean and needn't be a level. Weight in a distant band can pull a mark far out, and the centre too.", "Densities of states are of both spins, and are converged to about 5%, except beside narrow peaks and in dips. Those at the Fermi level are averaged over about 0.1 eV, so beside a steep edge they take in its tail.", "The rest of the states lies in shells that aren't named, such as most elements' outer s, or in no orbital, as between the atoms. Most metals' empty p shells aren't projected on, so their neighbours' counts and shares take in part of that weight.", "The empty d shell of Ca is projected on for the shares, and not for the counts.", "The d shells of Ca and Y are wide enough to take in part of the neighbours' states, so their weight in the filled states and at the Fermi level can be too high.", "These states are calculated without spin–orbit coupling, which would split Au 5d."], "structure": {"cell": {"a": 4.489, "b": 3.861, "c": 10.855}, "sites": [["Ca", "2a", 0, 0, 0], ["Y", "2b", 0.5, 0, 0.2783], ["Pd", "2a", 0, 0, 0.7268], ["Au", "2b", 0.5, 0, 0.561]], "relaxed_in": "r²SCAN", "starting_structure": "a calculated one from the Alexandria database"}, "values": {"filled_shells": {"Y 4d": {"electrons_per_atom": 2.0, "centre_eV": -2.21, "lower_mark_eV": -5.3, "upper_mark_eV": -0.2}, "Pd 4d": {"electrons_per_atom": 9.5, "centre_eV": -3.06, "lower_mark_eV": -4.2, "upper_mark_eV": -2.5}, "Au 5d": {"electrons_per_atom": 9.7, "centre_eV": -5.12, "lower_mark_eV": -5.4, "upper_mark_eV": -4.0}}, "states_at_the_fermi_level_per_eV_per_atom": 0.58, "mean_states_per_eV_per_atom_in_ranges_from_the_fermi_level": {"−1.5 to 0 eV": 0.33, "−0.3 to 0 eV": 0.56, "0 to 0.3 eV": 0.54, "0 to 1.5 eV": 0.71}, "shares_at_the_fermi_level_percent": {"Y 4d": 43, "Ca 3d": 18, "Pd 4d": 5, "Au 5d": 2, "the rest": 33}, "states_at_the_fermi_level_per_eV_per_atom_of_its_element": {"Ca 3d": 0.4, "Y 4d": 0.99, "Pd 4d": 0.11, "Au 5d": 0.045}}, "ground_state": {"method": "r²SCAN", "program": "our DFT code", "energy_above_hull_meV_per_atom": 36, "magnetic_order": "none"}, "notes_on_the_results": {"notes": ["Within 1.5 eV of the Fermi level the density of states, per eV and atom and averaged over about 0.1 eV, is highest (0.94) at +1.10 eV. Within 1.5 eV of the Fermi level it is lowest (0.077) at −1.35 eV."]}, "run_times": {"this_property": ["Our DFT code, r²SCAN single point with density of states, 2 runs (4 atoms, 800 k-points, 4,860-point k-mesh for the density of states): 43 to 58 s each on 16 vCPUs (Intel Xeon).", "Of these, the runs added for the analysis of the shells (methods run: r²SCAN) used 11 vCPU-minutes.", "Of these, the runs added for the analysis of the Fermi level (methods run: r²SCAN) used 15 vCPU-minutes.", "A calculation may also rest on runs that weren't added for it."]}}